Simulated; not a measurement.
{"material": "AlN with B on 8.33% of the cation sites and Y on 8.33% of the cation sites, stress-free", "series": ["AlN with n B on cation sites and n Y on cation sites, in a cell of 48 formula units, stress-free: the number n changes", "AlN with 4 X on cation sites and 4 Y on cation sites, in a cell of 48 formula units, stress-free: the element X changes", "AlN with 4 B on cation sites and 4 X on cation sites, in a cell of 48 formula units, stress-free: the element X changes"], "method": "Plane-wave PAW DFT in our DFT code, with static nuclei, in a neutral periodic cell of 48 formula units, Al40B4Y4N48. Structures were searched with the learned potential PET-MAD, which also proposed the steps, and relaxed on r²SCAN+rVV10's forces at the k-point (¼, ¼, ¼). Values in r²SCAN, PBEsol and LDA are each relaxed again in that functional, on its own lattice, and HSE06's are single points on the r²SCAN+rVV10 structures. Energies, gaps and charges are taken on four k-points that include Γ, after a search for lower electronic states, which also tries spin in the main method, and in the others if the gap is narrow. A gap is between the last filled and the first empty level there, a defect's included. The smooth cutoff is centred at 570 eV, or 510 eV in HSE06. The cell's size and c/a are free, and it keeps its hexagonal shape. The cations are in one fixed quasi-random arrangement. Coordinations are Hoppe's effective ones, with their weighted bond lengths. The dopants' and vacancies' sites aren't searched again in the reversed state, so it can differ in energy. Uniform reversal is a climbing elastic band on which the columns of atoms along c are held in step. The atoms are otherwise free. A barrier is its top over the starting state. That top wasn't tested for a second unstable direction, so a lower way may lie beside it. The polarisation is half the charge that a reversal moves along c, by Berry phases. Those phases, and the images' and the reversed state's energies, are at (¼, ¼, ¼). The steepest slope is the field along c at which the band's own path would run downhill throughout. Nothing is relaxed in a field, so it only estimates the intrinsic coercive field. Real films switch by nuclei and moving walls, at lower fields. The free path holds no atoms, and its barrier depends on the cell's size. It was searched with PET-MAD, on which its way between the saddles rests. The other methods have only the saddle that is highest in the main one.", "known_errors": ["The checks against measurements give mean differences, for r²SCAN+rVV10 unless another method is named. Our marks were set beforehand. A value's is in brackets, and changes between compositions or stresses have to be within 50% of their size, with 80% going the right way.", "The polarisation, against the remanent one of AlScN, AlBN, AlYN, AlGdN, GaScN and ZnMgO films: 7% off on 15 values (mark 10%); the changes are 37% off; 6 of 6 go the right way. This met our marks.", "The steepest slope of a uniform reversal's energy against its polarisation, in stress-free cells, against alloy films' coercive fields: 4.0 times as large on 9 values (mark 50%). This missed our marks. In clamped AlScN it's 6 times. Films switch by nuclei and moving walls.", "That slope's relative changes, against those of coercive fields: the changes are 39% off; 12 of 14 go the right way. This met our marks.", "Barriers have no measured values. Other dopants weren't checked, nor the effects of vacancies.", "VASP's r²SCAN+rVV10 differs by 1% on 6 barriers (of 228 meV per formula unit on average).", "In undoped crystals, on 24 barriers (of 409 meV per formula unit on average), the differences from the RPA are 3% for r²SCAN+rVV10, 4% for r²SCAN, 8% for PBEsol, 4% for LDA and 2% for HSE06.", "The free path is searched twice, the second time harder, and the lower sound one is kept. ", "Our DFT code warns that the Berry phases' mesh is coarse, but 2×2×4 k-points changed 7 polarisations by 0.2% at most.", "Another quasi-random arrangement of the dopants changed 12 uniform barriers by 4% on average, and 19 meV per formula unit at most."], "starting_state": {"r²SCAN+rVV10": {"a_A": 3.138, "c_A": 4.949, "c_over_a": 1.577, "mean_u": 0.3828, "least_and_most_buckling_of_a_column_A": [0.39, 0.82], "volume_per_cation_site_A3": 21.1, "by_element": {"Al": {"coordination": 4.0, "bond_A": 1.896, "bader_charge_e": 2.5}, "B": {"coordination": 3.4, "bond_A": 1.597, "bader_charge_e": 2.2}, "Y": {"coordination": 4.0, "bond_A": 2.176, "bader_charge_e": 1.96}, "N": {"coordination": 3.4, "bond_A": 1.843, "bader_charge_e": -2.43}}}, "gap_eV": {"r²SCAN+rVV10": 3.95, "HSE06": 4.73}}, "uniform_reversal": {"by the layered hexagonal structure": {"motion": "Each buckled layer flattens, and buckles the other way.", "barrier_meV_per_formula_unit": {"r²SCAN+rVV10": 273.2, "r²SCAN": 280.5, "PBEsol": 236.2, "LDA": 239.4, "HSE06": 270.9}, "polarisation_uC_per_cm2": {"r²SCAN+rVV10": 131.2, "r²SCAN": 130.9, "PBEsol": 130.1, "LDA": 132.5}, "steepest_slope_as_a_field_there_and_back_MV_per_cm": {"PBEsol": [26.0, 29.0], "LDA": [27.3, 29.6]}, "reversed_state's_energy_meV_per_formula_unit": {"r²SCAN+rVV10": -8.7, "r²SCAN": -8.4, "PBEsol": -10.2, "LDA": -9.2}, "no_field": "In r²SCAN+rVV10 and r²SCAN the band takes another way, or is too irregular for one.", "r²SCAN+rVV10": {"anions'_mean_travel_against_the_cations_A": 1.164, "effective_charge_of_an_anion_over_that_travel_e": -2.97, "images": {"charge_switched_uC_per_cm2": [0.0, 0.2, 1.6, 15.6, 40.2, 80.4, 133.1, 168.0, 201.3, 226.4, 243.4, 255.0, 262.4], "energy_meV_per_formula_unit": [0.0, 10.9, 5.4, 47.0, 139.2, 233.1, 273.3, 254.1, 199.3, 124.4, 55.3, 8.0, -8.7], "largest_force_left_eV_per_A": 0.07}}, "top": {"r²SCAN+rVV10": {"a_A": 3.297, "c_A": 4.302, "c_over_a": 1.304, "mean_u": 0.5019, "least_and_most_buckling_of_a_column_A": [-0.02, 0.02], "volume_per_cation_site_A3": 20.25, "by_element": {"Al": {"coordination": 4.3, "bond_A": 1.937, "bader_charge_e": 2.51}, "B": {"coordination": 2.7, "bond_A": 1.55, "bader_charge_e": 2.19}, "Y": {"coordination": 4.6, "bond_A": 2.187, "bader_charge_e": 1.95}, "N": {"coordination": 3.5, "bond_A": 1.865, "bader_charge_e": -2.44}}}, "gap_eV": {"r²SCAN+rVV10": 3.08, "HSE06": 3.79}}}}, "lowest_free_path_found": {"search": "PET-MAD relaxed 10 paths, towards 1 reversed state. The one that was kept, by its r²SCAN+rVV10 top, began as the route by the layered hexagonal structure, taken by single columns. It has 22 high summits in PET-MAD, of which r²SCAN+rVV10 refined 1.", "barrier_meV_per_formula_unit": {"r²SCAN+rVV10": 71.9, "r²SCAN": 69.5, "PBEsol": 68.3, "LDA": 72.6, "HSE06": 68.5}, "r²SCAN+rVV10": {"barrier_eV_per_cell": 3.45, "barrier_over_the_lowest_uniform_one": 0.26, "columns_at_the_top": {"under a fifth of the way": 14, "on their way": 1, "over four fifths of the way": 9}}, "top": {"r²SCAN+rVV10": {"a_A": 3.136, "c_A": 5.022, "c_over_a": 1.601, "mean_u": 0.4829, "least_and_most_buckling_of_a_column_A": [-0.75, 0.84], "volume_per_cation_site_A3": 21.38, "by_element": {"Al": {"coordination": 4.0, "bond_A": 1.893, "bader_charge_e": 2.5}, "B": {"coordination": 3.6, "bond_A": 1.623, "bader_charge_e": 2.19}, "Y": {"coordination": 4.0, "bond_A": 2.183, "bader_charge_e": 1.97}, "N": {"coordination": 3.5, "bond_A": 1.849, "bader_charge_e": -2.42}}}, "gap_eV": {"r²SCAN+rVV10": 3.33, "HSE06": 4.14}}}, "changes": {"from": "AlN, stress-free", "the barrier to uniform reversal by the layered hexagonal structure, in meV per formula unit": {"r²SCAN+rVV10": 47.0, "r²SCAN": 45.7, "PBEsol": 41.7, "LDA": 45.3, "HSE06": 47.3, "methods_agree_on_the_sign": "yes"}, "the barrier on the lowest free path found, in meV per formula unit": {"r²SCAN+rVV10": -23.1, "r²SCAN": -21.9, "PBEsol": -24.2, "LDA": -23.4, "HSE06": -23.5, "methods_agree_on_the_sign": "yes"}, "the polarisation that reverses by the layered hexagonal structure, in μC/cm²": {"r²SCAN+rVV10": -3.8, "r²SCAN": -3.8, "PBEsol": -3.7, "LDA": -3.5, "methods_agree_on_the_sign": "yes"}}, "r²SCAN+rVV10_structure_at_the_top_by_the_layered_hexagonal_structure": {"cell_A": [[9.892, 0.0, 0.0], [0.0, 11.423, 0.0], [0.0, 0.0, 8.603]], "fractional_positions": {"Al": "0.9883 0.0008 0.9684; 0.1628 0.2483 0.9670; 0.9986 0.1621 0.2187; 0.1723 0.4110 0.2175; 0.0057 0.0023 0.4714; 0.1641 0.2394 0.4745; 0.9980 0.1627 0.7215; 0.1718 0.4034 0.7271; 0.0084 0.5074 0.9525; 0.1643 0.7592 0.9593; 0.0052 0.6797 0.2208; 0.1675 0.9305 0.2066; 0.0090 0.5045 0.4900; 0.1677 0.7723 0.4778; 0.0044 0.6728 0.7203; 0.1726 0.9339 0.7320; 0.3363 0.0110 0.9703; 0.5072 0.2387 0.9765; 0.3298 0.1666 0.2113; 0.5064 0.3963 0.2182; 0.5027 0.2341 0.4626; 0.3364 0.1724 0.7305; 0.3466 0.4819 0.9569; 0.4963 0.7633 0.9605; 0.4956 0.9357 0.2151; 0.4840 0.7738 0.4768; 0.4957 0.9341 0.7234; 0.8299 0.2382 0.9622; 0.6691 0.1520 0.2259; 0.6619 0.0009 0.4713; 0.8327 0.2467 0.4782; 0.6668 0.1613 0.7129; 0.8316 0.4126 0.7231; 0.6609 0.4934 0.9586; 0.8268 0.7578 0.9532; 0.8335 0.9210 0.2306; 0.6634 0.4882 0.4823; 0.8350 0.7523 0.4862; 0.6480 0.6635 0.7192; 0.8274 0.9206 0.7093", "B": "0.3297 0.0077 0.4714; 0.5002 0.3925 0.7291; 0.3285 0.7221 0.7157; 0.6684 0.9984 0.9668", "Y": "0.3191 0.6599 0.2129; 0.3486 0.4966 0.4923; 0.8493 0.4164 0.2192; 0.6609 0.6739 0.2224", "N": "0.9985 0.0014 0.2199; 0.1612 0.2464 0.2235; 0.9958 0.1646 0.4746; 0.1562 0.4031 0.4818; 0.9966 0.9975 0.7220; 0.1639 0.2399 0.7208; 0.9992 0.1646 0.9679; 0.1645 0.4133 0.9628; 0.0350 0.5219 0.2220; 0.1506 0.7739 0.2242; 0.0055 0.6756 0.4874; 0.1901 0.9426 0.4750; 0.0077 0.5040 0.7222; 0.1843 0.7661 0.7183; 0.9997 0.6763 0.9549; 0.1595 0.9232 0.9659; 0.3302 0.0070 0.1911; 0.5037 0.2285 0.2186; 0.3323 0.1447 0.4729; 0.5207 0.3909 0.4512; 0.3359 0.0107 0.7517; 0.5081 0.2568 0.7248; 0.3323 0.1779 0.9704; 0.5138 0.4001 0.9914; 0.3406 0.4710 0.2107; 0.4837 0.7787 0.2153; 0.3276 0.6891 0.4941; 0.4651 0.9408 0.4739; 0.3626 0.4467 0.7413; 0.4729 0.7667 0.7231; 0.3298 0.6667 0.9401; 0.5305 0.9341 0.9667; 0.6666 0.9926 0.2498; 0.8304 0.2292 0.2157; 0.6712 0.1651 0.4747; 0.8393 0.4181 0.4905; 0.6635 0.9974 0.6915; 0.8315 0.2448 0.7266; 0.6682 0.1354 0.9659; 0.8366 0.4176 0.9519; 0.6567 0.4910 0.2243; 0.8496 0.7612 0.2177; 0.6537 0.6724 0.4937; 0.8412 0.9157 0.4746; 0.6387 0.4813 0.7195; 0.8279 0.7521 0.7228; 0.6574 0.6667 0.9489; 0.8062 0.9304 0.9675"}}, "run_times": ["one route's r²SCAN+rVV10 relaxations and elastic bands in our DFT code, with starts and steps from PET-MAD (96 atoms): 684 s on 8 vCPUs (AMD EPYC 9755).", "a search for paths with PET-MAD, and its r²SCAN+rVV10 saddles in our DFT code, 2 runs (96 atoms): 3,343 to 5,341 s each on 16 vCPUs (AMD EPYC 9755, Intel Xeon 6975P-C).", "r²SCAN+rVV10 single points in our DFT code, with a search for lower electronic states and Bader charges (96 atoms): 522 s on 8 vCPUs (AMD EPYC 9755).", "the phases, bands and saddle relaxed again in r²SCAN, in our DFT code, with steps from PET-MAD (96 atoms): 587 s on 8 vCPUs (AMD EPYC 9755).", "r²SCAN single points in our DFT code, with a search for lower electronic states (96 atoms): 223 s on 8 vCPUs (AMD EPYC 9755).", "the phases, bands and saddle relaxed again in PBEsol, in our DFT code, with steps from PET-MAD (96 atoms): 460 s on 8 vCPUs (AMD EPYC 9755).", "PBEsol single points in our DFT code, with a search for lower electronic states (96 atoms): 61 s on 8 vCPUs (AMD EPYC 9755).", "the phases, bands and saddle relaxed again in LDA, in our DFT code, with steps from PET-MAD (96 atoms): 414 s on 8 vCPUs (AMD EPYC 9755).", "LDA single points in our DFT code, with a search for lower electronic states (96 atoms): 58 s on 8 vCPUs (AMD EPYC 9755).", "HSE06 single points in our DFT code, with a search for lower electronic states (96 atoms): 31 s on one H100.", "r²SCAN+rVV10 single points in our DFT code, with a search for lower electronic states and Berry phases (96 atoms): 351 s on 8 vCPUs (AMD EPYC 9755).", "r²SCAN single points in our DFT code, with a search for lower electronic states and Berry phases (96 atoms): 368 s on 8 vCPUs (AMD EPYC 9755).", "PBEsol single points in our DFT code, with a search for lower electronic states and Berry phases (96 atoms): 74 s on 8 vCPUs (AMD EPYC 9755).", "LDA single points in our DFT code, with a search for lower electronic states and Berry phases (96 atoms): 69 s on 8 vCPUs (AMD EPYC 9755)."]}